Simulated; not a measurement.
{"formula": "YPd4Au5", "space_group": "C2/m", "property": "plasma frequency and Fermi velocity", "method": {"name": "r²SCAN", "program": "The DFT code and BoltzTraP2 26.3.1", "known_error": "In our tests on 28 metals, its plasma frequencies missed the measured ones by 13% in the median and were mostly too high, most of all in the magnets Fe and FeSn, at 1.7 and 2.6 times the measured."}, "notes": ["BoltzTraP2 interpolated the bands from 894 irreducible k-points. The sums over the Fermi surface are at 300 K, without spin–orbit coupling. The plasma frequency is Drude's, unscreened. All electrons are taken to have one mean free path λ, which isn't calculated. Correlations that make electrons heavier are left out."], "structure": {"cell": {"a": 13.392, "b": 4.655, "c": 5.704, "beta": 102.78}, "sites": [["Y", "2a", 0, 0, 0], ["Pd", "4i", 0.2074, 0, 0.3307], ["Pd", "4i", 0.3961, 0, 0.1642], ["Au", "2c", 0, 0, 0.5], ["Au", "4i", 0.2101, 0, 0.83], ["Au", "4i", 0.4008, 0, 0.656]], "relaxed_in": "r²SCAN", "starting_structure": "a calculated one from the Alexandria database"}, "values": {"plasma_frequency_eV": 4.29, "rms_fermi_velocity_1e5_m_per_s": 6.27, "resistivity_times_mean_free_path_1e-16_ohm_m2": 18.1, "lowest_plasma_frequency_eV": 3.64, "highest_plasma_frequency_eV": 4.7, "resistivity_times_mean_free_path_along_best_axis_1e-16_ohm_m2": 15.4, "resistivity_times_mean_free_path_along_worst_axis_1e-16_ohm_m2": 24.2}, "ground_state": {"method": "r²SCAN", "program": "dft", "energy_above_hull_meV_per_atom": 44, "magnetic_order": "none"}, "notes_on_the_results": {"notes": ["The plasma frequency is 4.70 eV along b, 4.47 at 27° from the normal to the ab plane and 3.64 at 6° from [10−1], with a root mean square of 4.29. On their own k-mesh, these sums have 0.31 states per eV and atom at the Fermi level.", "The resistivity times λ is 15.4 × 10⁻¹⁶ Ω m² along b, 16.7 at 27° from the normal to the ab plane and 24.2 at 6° from [10−1], with a harmonic mean of 18.1."]}, "run_times": {"this_property": ["r²SCAN single point with band energies, 5 runs (10 atoms, 280 k-points): from 10 s (bands at 368 k-points) to 45 s (bands at 894 k-points) on 16 vCPUs, summing to 2.2 min.", "BoltzTraP2, band interpolation and Boltzmann transport, 3 runs (10 atoms, 5 bands): from 9 s (119 irreducible k-points) to 9 s (894 irreducible k-points) on 4 vCPUs (AMD EPYC), summing to 27 s.", "Together these used 37 vCPU-minutes."]}}